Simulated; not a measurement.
{"formula": "Cu2O(SeO4)", "space_group": "C2/c", "property": "refractive index and optical absorption", "method": {"name": "r²SCAN by independent particles, moved to HSE06's gap, without excitons, local fields, phonons or spin–orbit coupling", "program": "dft", "known_error": "We have no test on magnets, and in our tests on 54 other crystals with direct gaps over 1.2 eV, it missed the refractive index measured below the gap by 3% on average."}, "notes": ["The onsets share the error of HSE06's gap. In our tests on nine magnetic oxides of copper, HSE06's gap was always wider than the measured one, by 1.4 eV on average.", "Coordinates of k are in the reciprocal axes of the conventional cell.", "The remaining notes are on the crystal's structure and ground state.", "r²SCAN can choose the wrong magnetic order, or give one to a crystal that really has none."], "caution": "Some of these results are doubtful; see the notes after them.", "structure": {"cell": {"a": 8.9, "b": 7.398, "c": 7.269, "beta": 127.71}, "sites": [["Cu", "4a", 0, 0, 0], ["Cu", "4c", 0.25, 0.25, 0], ["Se", "4e", 0, 0.3659, 0.25], ["O", "4e", 0, 0.8682, 0.25], ["O", "8f", 0.0737, 0.2372, 0.1338], ["O", "8f", 0.1853, 0.489, 0.4434]], "relaxed_in": "r²SCAN", "starting_structure": "a calculated one from the Alexandria database"}, "values": {"refractive_index_at_long_wavelengths": 2.09, "electronic_permittivity": 4.36, "refractive_index_at_589_nm": 2.19, "refractive_index_at_589_nm_by_polarisation": {"at 10° from a": 2.14, "at 28° from c": 2.21, "along b": 2.22}, "birefringence_at_long_wavelengths": 0.06, "birefringence_at_589_nm": 0.079, "abbe_number": 12, "onset_of_direct_absorption_at_1_per_μm_eV": 3.25, "onset_above_band_gap_eV": 0.04, "onset_of_direct_absorption_at_10_per_μm_eV": 3.53, "direct_absorption_at_589_nm_per_μm": 0, "efficiency_of_an_ideal_solar_cell_0.5_μm_thick_by_direct_absorption_percent": 2.5}, "ground_state": {"method": "r²SCAN", "program": "dft", "energy_above_hull_meV_per_atom": 72, "magnetic_order": "antiferromagnetic"}, "notes_on_the_results": {"notes": ["Every transition is moved up by 2.19 eV, which makes the least direct gap 3.24 eV, as in HSE06. The band gap in HSE06 is 3.21 eV, and without phonons nothing is absorbed between the two.", "The transition across r²SCAN's least direct gap, at the zone-boundary point k = (0, 0, 0.5), is weak: its Kane energy 2|p|²/m is 0.13 eV, as a mean over polarisations. The first transition at that point whose mean Kane energy is 1 eV or more lies 2.95 eV higher.", "Some polarisation reaches 1 per μm at 3.24 eV, and at 3.44 eV all of them do, a spread of 0.20 eV. The first polarisation lies along b and the last at 14° from a, 90° apart.", "Up to 10 eV, the mean ε₂, smoothed by 0.1 eV, has peaks of 5.1 at 3.9 eV, 3.9 at 4.7 eV and 4.2 at 6.5 eV.", "The shift exceeds the gap that it corrects, so the strength of the absorption near the edge is uncertain. Where that absorption is strong, the index is uncertain too, even at long wavelengths. In a magnet one shift for all transitions is crude, and those within an ion's own shell, which colour many such crystals, are missing.", "The remaining notes are on the crystal's structure and ground state.", "Another structure of this formula, one built by analogy with a form of Cu₂SO₅, in space group C2/m, lies 55 meV per atom below the crystal.", "Without a U, the gap in r²SCAN of a compound with moments on an open d shell can be several times too narrow."]}, "run_times": {"this_property": ["HSE06 single point with band energies (16 atoms, 36 k-points, bands at 6 k-points, spin-polarised): 41 s on 16 vCPUs (AMD EPYC).", "r²SCAN single point with independent-particle optics (16 atoms, 200 k-points, 100-point k-mesh for the optics, 128 bands, k·p interpolation between the k-points, spin-polarised): 42 s on 16 vCPUs (AMD EPYC).", "r²SCAN single point with independent-particle optics (16 atoms, 200 k-points, 1 k-point for the optics, 21 empty bands, spin-polarised): 48 s on 16 vCPUs (AMD EPYC).", "Together these used 35 vCPU-minutes."]}}